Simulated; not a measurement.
{"material": "amorphous SiO₂/largely crystalline HfO₂ with an oxide layer of 50% Ge and 50% Lu", "family": "dipole layers between amorphous silica and largely crystalline hafnia", "design": {"dopant": "Ge", "codopant": "Lu", "share": 50}, "added_cations_1e14_per_cm2": {"Ge": 3.63, "Lu": 3.63}, "method": "Learned potentials made this structure. NEP89 quenched the two films, and PET-MAD relaxed them, and then, with every mass set to 25 u, melted the middle of the stack at 5000 K, held it at 3200 K for 4.5 ps, cooled it to 1400 K in 9 ps and then to 100 K, and relaxed it. r²SCAN at 500 eV (PAW, Γ point, dipole correction) then relaxed it for up to 12 steps, towards 0.12 eV/Å. Atoms tagged 0 stayed where the potentials put them, and those tagged 2 moved as one body. The undoped stacks' and crystalline oxides' values were calculated beforehand in the DFT code, with the same PAW files. A threshold shift is the vacuum step of a blank, which is the same stack with a layer of HfO₂, less this stack's.", "check_against_measurements": "This method missed its check: for six elements, differences between mean shifts were 0.32 V off, where 0.25 was allowed and predicting no change gives 0.44. That supports a large change's direction, and not its size. The other quantities are unchecked. No measured shift was compared for Ge. No measured shift was compared for Lu.", "limits": "There is no silicon channel, gate metal or fixed charge, and the layer was put at the interface by hand. The potentials have no explicit long-range electrostatics. PET-MAD's energies favour large dipoles more than r²SCAN's do, so it probably exaggerates differences between layers. The slab's free faces can set its gap. The melt's height is fixed by an assumed volume for each oxide, which the added thickness mostly repeats.", "note": "This is one small glass. Its step scatters from glass to glass by 0.6 to 1.2 V, depending on the layer, so only the mean of many is a prediction. A state's shares are as the DFT code divides it among the atoms, and another division would give other shares.", "zero_of_the_shifts": "The blank only adds HfO₂ to HfO₂, which should shift nothing, yet its vacuum step lies 0.26 ± 0.05 V from that of the stack with no layer, for an unknown cause. So the zero of these shifts is unsure by about that much, and those from the blank were mostly more negative than the measured ones. This layer's mean shift is negative from the blank and positive from the stack with no layer, so the calculation doesn't show which way it moves a threshold.", "threshold_shift_of_all_cells_V": {"mean": -0.124, "standard_error": 0.075, "cells": 124, "mean_from_the_stack_with_no_layer": 0.142}, "r2SCAN": {"vacuum_step_hafnia_less_silica_eV": -0.535, "slab_gap_eV": 3.514, "highest_filled_state_shares": {"O": 0.93, "Si": 0.0, "Hf": 0.07, "Ge": 0.0, "Lu": 0.0}, "lowest_empty_state_shares": {"O": 0.6, "Si": 0.06, "Hf": 0.1, "Ge": 0.21, "Lu": 0.03}, "threshold_shift_V": -0.965, "largest_force_left_eV_per_angstrom": 0.133, "dopants": {"Ge": {"effective_coordination_number": 3.93, "oxygen_bond_angstrom": 1.758, "share_of_its_oxygens_on_Si": 0.36, "share_of_its_oxygens_on_Hf": 0.57}, "Lu": {"effective_coordination_number": 4.92, "oxygen_bond_angstrom": 2.195, "share_of_its_oxygens_on_Si": 0.44, "share_of_its_oxygens_on_Hf": 0.67}}, "Si_O_Si_bridges": 41, "oxygens_on_one_Si": 14, "O_O_bonds": 0}, "structure_from_the_learned_potentials": {"cell_angstrom": [10.5, 10.5, 29.0], "elements": "O Si O O O O Si O O O Si O O O Si O O Si O Si O Si O O O Si O Si Si O Si Si O O O O Si O O O O O Si O O O O O Si Si Si Si O O O O O O O O Si O O Si Si Si O O Si O Si O O Hf O Hf Hf Hf Hf O Hf O Hf Hf O O Hf O Hf O Hf O Hf O O Hf O O O Hf O Hf O O O O O O O O O O Hf O O O O O O O O O O O Hf Hf Hf O Hf O O Hf O O O O Hf O Hf O Hf O O O O O O O Ge Lu O Ge O O O O O Ge Lu O O Lu O Ge O Lu", "tags": "0101000010011010010001010111010000100011110111101101010110111110100100111122112212211212121122221111122122211221212221111222122111121211122221211111111111111111111111", "positions_angstrom": [[2.121, 7.28, 5.174], [6.583, 8.51, 9.88], [10.264, 1.556, 7.909], [1.18, 1.066, 15.085], [2.691, 8.242, 7.663], [8.355, 8.876, 6.728], [4.831, 10.38, 6.058], [0.05, 10.174, 5.948], [4.196, 8.577, 13.651], [6.27, 8.581, 8.296], [0.687, 0.964, 6.685], [2.896, 8.814, 11.275], [1.393, 2.741, 10.013], [10.127, 7.461, 5.545], [1.906, 7.511, 11.298], [0.096, 8.623, 7.961], [5.405, 4.219, 6.324], [6.132, 3.058, 11.493], [1.073, 3.748, 7.514], [0.381, 2.865, 8.668], [3.674, 9.359, 5.479], [8.581, 4.294, 10.434], [3.021, 3.514, 5.651], [9.028, 5.332, 11.716], [0.8, 4.905, 5.19], [4.812, 0.504, 10.734], [6.971, 0.258, 13.762], [0.966, 0.542, 13.554], [0.868, 6.426, 5.758], [5.662, 1.844, 10.551], [1.425, 3.586, 5.938], [3.498, 0.993, 8.28], [4.831, 1.484, 5.584], [4.603, 10.494, 7.65], [5.703, 9.711, 10.502], [6.742, 6.724, 6.567], [9.913, 8.779, 6.499], [4.023, 2.496, 7.882], [3.466, 0.691, 9.842], [2.174, 5.266, 14.287], [7.931, 8.223, 13.417], [7.625, 5.293, 9.613], [6.857, 8.356, 6.81], [2.935, 3.751, 12.186], [0.295, 6.038, 16.621], [9.651, 3.687, 9.411], [5.95, 7.116, 10.548], [1.055, 6.288, 7.376], [3.201, 5.197, 13.004], [9.782, 4.682, 13.086], [1.317, 7.613, 8.266], [6.057, 5.618, 9.944], [0.813, 2.128, 5.536], [0.594, 7.835, 12.119], [2.126, 0.716, 7.428], [1.839, 7.883, 15.585], [1.44, 1.534, 12.373], [6.137, 9.443, 5.814], [5.539, 4.493, 10.994], [1.463, 7.172, 9.784], [3.421, 9.506, 12.619], [0.403, 3.871, 12.288], [4.013, 3.891, 16.436], [5.452, 5.758, 6.937], [6.087, 8.704, 17.167], [3.242, 7.932, 6.146], [4.287, 6.706, 6.33], [6.65, 7.396, 17.918], [4.372, 2.923, 6.339], [5.309, 5.519, 8.544], [1.594, 2.976, 11.646], [10.136, 5.985, 13.988], [4.579, 2.253, 19.22], [4.017, 4.029, 18.353], [2.536, 3.367, 21.805], [4.287, 4.782, 22.291], [2.73, 1.584, 20.089], [7.861, 3.894, 18.603], [4.286, 10.029, 22.304], [6.041, 5.894, 22.01], [6.074, 6.399, 19.705], [9.535, 3.364, 21.809], [0.786, 4.779, 22.291], [0.672, 4.512, 18.248], [6.54, 2.516, 15.334], [2.536, 0.642, 22.008], [9.622, 7.066, 19.881], [4.285, 8.655, 23.776], [8.564, 9.748, 14.578], [7.782, 3.406, 23.764], [3.279, 9.522, 15.553], [5.653, 2.741, 13.016], [9.537, 2.113, 23.393], [2.536, 8.616, 21.821], [4.283, 3.41, 23.762], [0.787, 10.027, 22.304], [7.157, 8.889, 15.916], [2.25, 9.95, 17.134], [10.277, 0.385, 17.71], [0.63, 8.739, 17.34], [4.416, 7.561, 19.592], [7.788, 4.779, 22.294], [0.786, 6.214, 23.822], [7.877, 10.474, 20.217], [4.287, 0.97, 23.821], [6.033, 3.369, 21.807], [6.034, 8.617, 21.821], [9.034, 1.372, 15.592], [7.762, 7.267, 20.314], [0.787, 0.969, 23.823], [0.789, 3.408, 23.762], [7.48, 4.76, 20.273], [2.537, 7.36, 23.4], [5.985, 4.816, 18.182], [7.792, 6.213, 23.824], [9.536, 0.636, 22.013], [6.038, 0.642, 22.01], [8.196, 4.149, 16.541], [4.389, 0.662, 15.023], [2.118, 3.045, 18.857], [8.12, 8.543, 10.282], [9.538, 5.892, 22.006], [9.534, 8.613, 21.819], [4.286, 6.215, 23.82], [6.006, 0.71, 19.573], [7.785, 10.027, 22.306], [6.037, 2.117, 23.391], [0.748, 5.436, 20.179], [2.695, 6.709, 19.874], [5.892, 10.036, 18.023], [9.362, 8.218, 18.26], [2.537, 2.118, 23.39], [4.134, 0.069, 20.256], [2.535, 5.894, 22.006], [0.881, 0.636, 20.17], [0.433, 3.226, 16.609], [9.488, 1.112, 19.561], [7.787, 0.968, 23.826], [9.538, 7.36, 23.4], [0.787, 8.655, 23.776], [6.038, 7.362, 23.402], [9.241, 5.578, 18.473], [7.782, 8.654, 23.778], [8.806, 3.644, 13.839], [2.781, 6.3, 11.894], [4.762, 8.359, 16.243], [1.193, 7.894, 19.143], [4.668, 5.484, 13.632], [1.083, 6.35, 15.097], [9.095, 7.606, 11.82], [7.454, 1.958, 18.785], [0.165, 1.555, 16.429], [9.784, 8.617, 15.741], [4.237, 5.094, 20.214], [7.746, 3.151, 11.22], [2.527, 5.536, 18.23], [4.25, 0.356, 12.254], [8.268, 2.935, 15.343], [8.517, 6.844, 16.687], [10.023, 10.409, 13.335], [6.876, 6.152, 15.356], [6.023, 7.67, 14.3], [9.786, 3.007, 19.026], [5.732, 1.351, 14.185], [2.172, 9.913, 13.604], [5.567, 4.514, 15.34]]}, "structure_after_r2SCAN": {"cell_angstrom": [10.5, 10.5, 29.0], "elements": "O Si O O O O Si O O O Si O O O Si O O Si O Si O Si O O O Si O Si Si O Si Si O O O O Si O O O O O Si O O O O O Si Si Si Si O O O O O O O O Si O O Si Si Si O O Si O Si O O Hf O Hf Hf Hf Hf O Hf O Hf Hf O O Hf O Hf O Hf O Hf O O Hf O O O Hf O Hf O O O O O O O O O O Hf O O O O O O O O O O O Hf Hf Hf O Hf O O Hf O O O O Hf O Hf O Hf O O O O O O O Ge Lu O Ge O O O O O Ge Lu O O Lu O Ge O Lu", "tags": "0101000010011010010001010111010000100011110111101101010110111110100100111122112212211212121122221111122122211221212221111222122111121211122221211111111111111111111111", "positions_angstrom": [[2.121, 7.28, 5.174], [6.674, 8.496, 9.868], [10.264, 1.556, 7.909], [0.942, 0.592, 14.918], [2.691, 8.242, 7.663], [8.355, 8.876, 6.728], [4.831, 10.38, 6.058], [0.05, 10.174, 5.948], [4.196, 8.497, 13.574], [6.27, 8.581, 8.296], [0.687, 0.964, 6.685], [3.064, 8.617, 11.152], [1.369, 2.664, 9.996], [10.127, 7.461, 5.545], [2.096, 7.291, 11.25], [0.096, 8.623, 7.961], [5.405, 4.219, 6.324], [6.147, 3.024, 11.367], [1.073, 3.748, 7.514], [0.381, 2.865, 8.668], [3.674, 9.359, 5.479], [8.576, 4.337, 10.332], [3.021, 3.514, 5.651], [9.011, 5.371, 11.59], [0.8, 4.905, 5.19], [4.866, 0.476, 10.663], [6.891, 0.19, 13.565], [0.8, 0.215, 13.333], [0.868, 6.426, 5.758], [5.647, 1.844, 10.388], [1.425, 3.586, 5.938], [3.498, 0.993, 8.28], [4.831, 1.484, 5.584], [4.603, 10.494, 7.65], [5.838, 9.73, 10.491], [6.742, 6.724, 6.567], [9.913, 8.779, 6.499], [4.023, 2.496, 7.882], [3.473, 0.624, 9.826], [2.107, 5.274, 14.092], [7.827, 8.06, 13.192], [7.614, 5.301, 9.488], [6.857, 8.356, 6.81], [2.881, 3.521, 12.226], [0.214, 5.865, 16.414], [9.679, 3.747, 9.342], [6.0, 7.123, 10.553], [1.055, 6.288, 7.376], [3.22, 5.014, 12.923], [9.696, 4.66, 12.939], [1.317, 7.613, 8.266], [6.081, 5.631, 9.924], [0.813, 2.128, 5.536], [0.897, 7.511, 12.252], [2.126, 0.716, 7.428], [1.668, 7.858, 15.443], [1.139, 1.41, 12.301], [6.137, 9.443, 5.814], [5.568, 4.5, 10.966], [1.418, 7.153, 9.782], [3.465, 9.396, 12.497], [0.37, 3.87, 12.193], [3.823, 3.542, 16.195], [5.452, 5.758, 6.937], [5.897, 8.444, 16.903], [3.242, 7.932, 6.146], [4.287, 6.706, 6.33], [6.518, 7.156, 17.648], [4.372, 2.923, 6.339], [5.309, 5.519, 8.544], [1.501, 2.855, 11.643], [9.998, 5.933, 13.892], [4.369, 1.891, 18.935], [3.775, 3.661, 18.102], [2.35, 3.042, 21.485], [4.101, 4.457, 21.971], [2.508, 1.088, 19.658], [7.733, 3.615, 18.308], [4.1, 9.704, 21.984], [5.855, 5.569, 21.691], [5.898, 6.112, 19.39], [9.349, 3.039, 21.489], [0.6, 4.454, 21.971], [0.505, 4.27, 17.956], [6.417, 2.349, 15.168], [2.35, 0.317, 21.688], [9.443, 6.798, 19.645], [4.099, 8.33, 23.456], [8.336, 9.554, 14.436], [7.596, 3.081, 23.444], [3.158, 9.41, 15.464], [5.634, 2.616, 12.836], [9.351, 1.788, 23.073], [2.35, 8.29, 21.501], [4.097, 3.085, 23.442], [0.601, 9.702, 21.984], [6.912, 8.702, 15.622], [2.155, 9.875, 17.092], [10.051, 0.195, 17.463], [0.485, 8.645, 17.199], [4.247, 7.26, 19.289], [7.602, 4.454, 21.974], [0.6, 5.888, 23.502], [7.691, 10.166, 19.917], [4.101, 0.646, 23.501], [5.848, 3.044, 21.487], [5.848, 8.292, 21.501], [8.908, 1.183, 15.249], [7.582, 6.938, 20.052], [0.601, 0.644, 23.503], [0.603, 3.083, 23.442], [7.257, 4.448, 19.95], [2.351, 7.035, 23.08], [5.8, 4.529, 17.793], [7.606, 5.888, 23.505], [9.35, 0.311, 21.693], [5.852, 0.317, 21.691], [8.07, 3.935, 16.273], [4.279, 0.524, 14.884], [1.914, 2.688, 18.56], [8.227, 8.486, 10.199], [9.352, 5.567, 21.687], [9.349, 8.288, 21.5], [4.1, 5.89, 23.5], [5.823, 0.423, 19.317], [7.599, 9.702, 21.986], [5.851, 1.792, 23.072], [0.579, 5.164, 19.884], [2.532, 6.415, 19.59], [5.753, 9.796, 17.746], [9.235, 8.039, 18.097], [2.351, 1.793, 23.07], [3.965, -0.323, 19.936], [2.349, 5.569, 21.686], [0.645, 0.204, 19.864], [0.301, 2.999, 16.274], [9.258, 0.866, 19.345], [7.601, 0.643, 23.506], [9.352, 7.035, 23.08], [0.601, 8.33, 23.456], [5.852, 7.038, 23.082], [9.08, 5.331, 18.207], [7.596, 8.329, 23.458], [8.707, 3.561, 13.599], [3.01, 6.027, 11.65], [4.504, 8.108, 16.124], [1.096, 7.642, 18.865], [4.655, 5.319, 13.621], [0.984, 6.308, 14.907], [9.367, 7.85, 11.825], [7.29, 1.698, 18.568], [-0.015, 1.335, 16.185], [9.605, 8.466, 15.589], [4.095, 4.79, 19.894], [7.751, 3.143, 11.059], [2.357, 5.218, 17.96], [4.275, 0.281, 12.174], [8.142, 2.759, 15.034], [8.454, 6.662, 16.457], [9.937, 9.904, 13.0], [6.872, 6.004, 15.145], [5.927, 7.268, 13.889], [9.619, 2.743, 18.706], [5.588, 1.222, 13.993], [2.141, 9.779, 13.357], [5.565, 4.366, 15.526]]}, "run_times": ["melt and quench of 2 cells with the learned potential PET-MAD, 64 runs (166 atoms): 2,081 to 5,269 s each on 4 vCPUs (AMD EPYC, Intel Xeon).", "r²SCAN relaxation, 128 runs (166 atoms): 111 to 739 s each on 16 vCPUs (AMD EPYC, Intel Xeon).", "HSE06 single point, 4 runs (166 atoms): 415 to 2,049 s each on 16 vCPUs (AMD EPYC, Intel Xeon)."]}